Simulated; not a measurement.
{"formula": "BaSn2F11", "space_group": "Cmmm", "property": "band gap and magnetic moments under pressure", "method": {"name": "r²SCAN, from cells of slightly less and more volume with the shape and atoms relaxed, at 0 K", "program": "dft", "known_error": "In our tests of r²SCAN on nine mostly stiff crystals without moments, the gap's dE/d ln V was on average 1.0 eV from the measured one and its dE/dP 7 meV per GPa, though a soft crystal's error per GPa can be many times that, and those tests say nothing of a magnet's slopes."}, "notes": ["The slopes leave out spin–orbit coupling, which can change them.", "The remaining notes are on the crystal's structure and ground state.", "Where the moments lie on non-metals, the gap in r²SCAN can be far narrower than a hybrid functional's.", "r²SCAN can choose the wrong magnetic order, or give one to a crystal that really has none."], "caution": "The crystal's structure or ground state is in some doubt; see the notes after the results.", "values": {"gap_slope_with_pressure_meV_per_GPa": 28.7, "gap_slope_with_log_volume_eV": -1.18, "least_direct_gap_slope_with_log_volume_eV": -1.18, "log_moment_slope_with_log_volume": -0.01, "hydrostatic_bulk_modulus_GPa": 41.0}, "structure": {"cell": {"a": 7.845, "b": 11.577, "c": 5.826}, "sites": [["Ba", "2a", 0, 0, 0], ["Sn", "4f", 0.25, 0.25, 0.5], ["F", "2c", 0.5, 0, 0.5], ["F", "4j", 0, 0.3054, 0.5], ["F", "16r", 0.1906, 0.1382, 0.2654]], "relaxed_in": "r²SCAN", "starting_structure": "a calculated one from the Alexandria database"}, "ground_state": {"method": "r²SCAN", "program": "dft", "energy_above_hull_meV_per_atom": 51, "band_gap_eV": 2.37, "band_gap_with_spin_orbit_eV": 2.37, "magnetic_order": "ferromagnetic", "kind_of_order_is_decided_in_this_method": false}, "notes_on_the_results": {"notes": ["With 2% less and more volume (steps of 0.02 in ln V), and the shape and atoms relaxed, in the same magnetic order, the pressure changes by +0.86 and −0.78 GPa, which is a bulk modulus of 41.0 GPa. Each 1% of volume changes a by 0.18%, b by 0.29% and c by 0.53%.", "The r²SCAN gap changes by +21 meV when squeezed and by −26 meV when stretched, so dE/d ln V is −1.18 eV and dE/dP is 28.7 meV per GPa.", "The gap stays direct, so the least direct gap has nearly the same slope.", "The integral of the spin density's size, which is 0.08 μB per atom, changes by +0.01% when squeezed and by −0.02% when stretched, so d ln m/d ln V is −0.01. The net moment doesn't change.", "The remaining notes are on the crystal's structure and ground state.", "The crystal's relaxation moved far from the starting structure.", "The crystal's relaxation began in space group Ibam with 28 atoms in the primitive cell, and ended within 0.03 Å of the higher symmetry of space group Cmmm.", "The magnetic order is undecided, since the lowest states are too close to rank with confidence."]}, "run_times": {"this_property": ["r²SCAN relaxation in a fixed cell, 6 runs (28 atoms, 96 k-points, spin-polarised): from 24 s (1 step) to 49 s (3 steps) on 16 vCPUs, summing to 3.5 min.", "r²SCAN single point, 3 runs (14 atoms, 160 k-points, spin-polarised): 6 to 10 s each on 16 vCPUs, summing to 24 s.", "r²SCAN single point with band energies, 3 runs (14 atoms, 160 k-points, bands at 39 k-points, spin-polarised): 11 to 12 s each on 16 vCPUs (AMD EPYC), summing to 35 s.", "Together these used 72 vCPU-minutes."]}}